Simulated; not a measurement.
{"formula": "GaAs", "space_group": "F-43m", "property": "point defect", "of": {"defect": "S on As's site"}, "method": {"name": "DD-RSH-CAM supercell at one k-point, with the atoms relaxed from where r²SCAN left them after a search in PBEsol, and corrected for its size", "program": "VASP 6.6.1, with our DFT code for the band gap and the permittivities, and pydefect 0.10.1 for the correction", "known_error": "Seventeen donors' levels were 0.19 eV from measured ones on average, but the six deeper than 0.1 eV were 0.4 off and the worst 1.7; those tests had no relaxation in the hybrid. This method failed a later check on impurities of many sorts, though it would have passed without the cases in Ge. It missed 6 of 24 measured levels, and we allowed at most a fifth. With each missed one put at a band edge, it was off by 19% of the gap on average, and a guess of mid-gap by 28%. That leaves out 82 more, which it hadn't settled or hadn't been run for. Of the 17 in hosts other than Ge it missed 3, and was off by 14%, against that guess's 25%."}, "notes": ["VASP then relaxed the perfect cell and five of the defect's structures in DD-RSH-CAM, on the same lattice. The perfect cell's atoms hardly moved. The valence-band top is the perfect cell's highest level, moved by r²SCAN's step from its k-point to the true top, and the gap of 1.5 eV is DD-RSH-CAM's by our DFT code. DD-RSH-CAM's share of exact exchange falls from 100% at short range to 9% at long range, which is the inverse of the crystal's electronic permittivity, and is half way between at 0.4 Å.", "A DX centre isn't ruled out, since the search has missed that deep state of charge −1 in other such donors. Only the nearest neighbours are listed, so longer bonds may be left out.", "A shallow level's depth isn't the hybrid's own, since the model takes its mass and permittivity from the study in r²SCAN."], "caution": "Some of these results are doubtful; see the notes after them.", "values": {"host_band_gap_eV": 1.53, "stable_charges": [1, 0], "further_charges_may_be_stable": true, "transition_levels": [{"charges": "+1/0", "above_valence_band_eV": 1.53, "below_conduction_band_eV": 0.0, "kind": "shallow donor"}]}, "measured": ["Measured on GaAs (F-43m): defect level below the conduction band 0.006 eV (for S, simple donor).", "Measured on GaAs (F-43m): defect level below the conduction band 5.87 meV (for S, shallow donor).", "Measured on GaAs (F-43m): defect level below the conduction band 5.87 meV, or 0.00587 eV (for S, donor, As site).", "Measured on GaAs (F-43m): defect level below the conduction band 6 meV (for S, donor)."], "structure": {"cell": {"a": 5.666}, "sites": [["Ga", "4a", 0, 0, 0], ["As", "4c", 0.25, 0.25, 0.25]], "relaxed_in": "r²SCAN", "starting_structure": "a measured one from the Crystallography Open Database"}, "ground_state": {"method": "r²SCAN", "program": "our DFT code", "energy_above_hull_meV_per_atom": 0, "magnetic_order": "none"}, "notes_on_the_results": {"notes": ["Charges from +1 to −3 were calculated, in a supercell of 54 atoms whose images lie 12.0 Å apart. There, at one mean-value k-point, away from Γ, VASP relaxed 16 defect structures with PBEsol, and then, with r²SCAN, the best at each charge that the defect held. A relaxation stops, often at its first step in the second functional, once it is predicted to gain under 4 meV more in the first or 8 meV in the second, and that gain is counted. One that runs out of steps may have up to 50 meV left. The size correction (after Kumagai and Oba) uses a static permittivity of 13.6.", "With r²SCAN, VASP also ran the states that are stable or nearly so in a larger supercell, of 128 atoms whose images lie 16.0 Å apart, but at a charge of 0, a carrier that was held in the first cell didn't stay localised there. So they all keep the first cell's energies, of which that state's is less sure than usual.", "As the Fermi level rises through the gap, the defect's charge goes from +1 to 0. (+1/0) is shallow: no deeper state of its electron was found, and a hydrogen-like model with a calculated band mass of 0.072 free-electron masses binds it by under 0.01 eV. No negative state was found to be stable in the gap.", "Counting from the valence-band top, the study from r²SCAN's energies, in HSE06's gap of 1.4 eV, has (+1/0) shallow, under 0.01 eV from the conduction-band bottom by a hydrogen-like model.", "At a charge of +1, it has 4 Ga at 2.47 to 2.50 Å, where As had 4 Ga at 2.45 Å.", "The defect's own relaxation in DD-RSH-CAM gained 0.00 eV at +1, 0.00 eV at 0, 0.01 eV at −1, 0.04 eV at −2 and 0.01 eV at −3.", "The remaining notes are on the crystal's structure and ground state.", "At its size, the gap in r²SCAN is typically 20 to 40% too narrow, by our tests, and can be under half the real one."]}, "run_times": {"this_property": ["Our DFT code, r²SCAN DFPT permittivity and Born charges with their ground state (2 atoms, 8×8×8 k-mesh, 8×8×8 k-mesh for the density and further k-points of its own for the field's response): 8 s on 4 vCPUs (Intel Xeon).", "Our DFT code, RPA@r²SCAN dielectric matrix at one q-point with its ground state (2 atoms, 2×2×2 k-mesh, 408 empty bands, 150 eV screening cutoff): 3 s on 4 vCPUs (Intel Xeon).", "Our DFT code, DD-RSH-CAM single point (2 atoms, 7×7×7 k-mesh): 7 s on 16 vCPUs (Intel Xeon).", "Our DFT code, DD-RSH-CAM's screened stand-in single point with band energies (2 atoms, 7×7×7 k-mesh, bands at 1 k-point): 9 s on 16 vCPUs (Intel Xeon).", "Our DFT code, r²SCAN single point (2 atoms, 6×6×6 k-mesh): 3 s on 4 vCPUs (AMD EPYC).", "Our DFT code, HSE06 single point with band energies (2 atoms, 7×7×7 k-mesh, bands at 1 k-point): 8 s on 16 vCPUs (AMD EPYC).", "Our DFT code, r²SCAN single point with band energies (2 atoms, 7×7×7 k-mesh, bands at 4 k-points): 4 s on 4 vCPUs (AMD EPYC).", "Our DFT code, r²SCAN DFPT Γ-point phonons, permittivity and Born charges with their ground state (2 atoms, 8×8×8 k-mesh, 8×8×8 k-mesh for the density and further k-points of its own for the field's response): 16 s on 4 vCPUs (Intel Xeon).", "pydefect, finite-size charge corrections, 27 runs: 2 to 4 s each on 4 vCPUs (AMD EPYC), summing to 77 s.", "Its runs, timed or not, include those on the perfect crystal, and the semilocal search for the defect's structures."]}}